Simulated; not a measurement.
{"property": "how strain changes a hop's barrier", "host": "zinc-blende GaSb", "formula": "GaSb", "defect": "an interstitial Pd", "symbol": "Pd_i", "method": "Plane-wave PAW DFT, in a supercell of 256 sites with one k-point away from Γ, Gaussian smearing of 0.01 eV and no symmetry, at 0 K and without vibrations, dispersion or spin–orbit coupling. The starts are the lowest form and the highest saddle of the lowest path for long-range travel that a search with elastic bands had found in r²SCAN, without strain and with an older build. r²SCAN relaxed the atoms to 0.005 eV/Å without strain, and to 0.01 at each strain of the series. The saddle, to twice those forces, came from a minimum-mode search that tested its curvature and order once but not its ends, and was mostly followed by relaxations across that mode and our own Newton steps along it. HSE06 and PBEsol each moved the atoms again, without strain. Each method has its own lattice and elastic constants, and its cutoff's middle is 450 eV in r²SCAN, 390 eV in HSE06 and 390 eV in PBEsol. Each relaxed cell was searched for lower electronic states. A strained one starts from the unstrained structure and magnetic order, so another form may come lower under strain. Dipoles come from the stress less the perfect supercell's, averaged over the defect's own symmetry.", "known_error": "This kind missed its check against measurements. The main methods missed five measured migration volumes, all small, by 93% of their mean size on average. Only one was in a host with a gap, germanium, where r²SCAN has the right sign but over twice the size. No saddle's anisotropy was checked. A migration volume can depend on the supercell's size, mostly in oxides and Ge. In r²SCAN a larger supercell changed 13 of 77 migration volumes by over 10% and 0.5 Å³, with a median of 19% among those. Ten of them were among the 32 in oxides, and two among the five in Ge.", "definitions": "Strain and stress are positive in tension. The conventional cell's a lies along x and its b in the plane of x and y, and tensors are listed as xx, yy, zz, yz, xz and xy. The elastic dipole is minus the formation energy's slope in the strain, with the atoms' chemical potentials fixed. The relaxation volume is that energy's slope in the pressure, where 1 Å³ is 6.24 meV/GPa. It's the crystal's change of volume at a fixed number of sites. An atom's listed neighbours are only its nearest, and may leave out bonds that are over about a tenth longer. The barrier is the saddle's energy over the lowest form's, which needn't lie beside it, and leaves out the defect's formation. The migration dipole is the saddle's less the mean over the lowest form's orientations, and a positive migration volume means that pressure raises the barrier. Under biaxial strain the crystal is a film on the named plane with a free face, and under uniaxial stress a bar along the named direction with free sides, both by linear elasticity. Slopes are for the printed orientation under each equivalent plane or direction. The series takes at each sign the one that lowers the energy most, as if the defect could turn, and does so for the form and the saddle separately, so it gives the easiest copy of this hop, which needn't be enough for long-range travel. The barrier's slopes hold only while a strain splits the lowest form's orientations by less than kT.", "notes": ["This charge needn't be the stable one at a given Fermi level."], "host_crystal": {"space_group": "F-43m", "a_b_c_Å": {"r²SCAN": [6.132, 6.132, 6.132], "HSE06": [6.141, 6.141, 6.141], "PBEsol": [6.111, 6.111, 6.111]}, "volume_per_atom_Å3": {"r²SCAN": 28.82, "HSE06": 28.94, "PBEsol": 28.53}, "bulk_modulus_GPa": {"r²SCAN": 54, "HSE06": 54, "PBEsol": 48}, "elastic_constants_in_r²SCAN_GPa": {"C11": 87, "C12": 37, "C44": 44}, "band_gap_eV": {"r²SCAN": 0.42, "HSE06": 0.73}, "gap_under_pressure_meV_per_GPa": {"r²SCAN": 141.1, "HSE06": 153.1}}, "lowest_form": {"charge": 0, "net_spin_μB": 0, "structure_in_r²SCAN": {"point_group_within_0.04_Å": "3m", "in_words": "One Pd lies between the sites, with 3 Ga at 2.55 Å and 3 Sb at 2.73 Å.", "nearest_atoms_Å": ["Pd 0.00 0.00 0.00", "Ga -2.15 -0.97 -0.97", "Ga 0.97 2.15 -0.97", "Ga 0.97 -0.97 2.15", "Sb -0.60 0.60 -2.60", "Sb -0.60 -2.60 0.60", "Sb 2.60 0.60 0.60"]}, "Bader_charges_and_volumes_in_r²SCAN": "Pd -0.39 e and 21.4 Å³; the perfect host's Ga +0.38 e and 20.9 Å³; the perfect host's Sb -0.38 e and 36.8 Å³", "elastic_dipole_eV": {"r²SCAN": [3.8, 3.8, 3.8, 0.4, -0.4, -0.4], "HSE06": [3.6, 3.6, 3.6, 0.3, -0.3, -0.3], "PBEsol": [3.4, 3.4, 3.4, 0.4, -0.4, -0.4]}, "relaxation_volume_Å3": {"r²SCAN": 11.4, "HSE06": 10.9, "PBEsol": 11.4}}, "saddle": {"charge": 0, "net_spin_μB": 0, "structure_in_r²SCAN": {"point_group_within_0.04_Å": "m", "in_words": "One Pd lies between the sites, with 4 Sb at 2.61 to 2.88 Å, 1 Ga at 2.65 Å and 2 Ga at 2.86 Å. The host's other largest moves are Sb by 0.34 Å and Ga by 0.32 Å.", "nearest_atoms_Å": ["Pd 0.00 0.00 0.00", "Sb 1.57 1.36 1.57", "Ga -0.12 2.65 -0.12", "Sb -1.76 1.19 -1.76", "Ga -0.11 -0.29 2.84", "Ga 2.84 -0.29 -0.11", "Sb -1.71 -1.89 1.34", "Sb 1.34 -1.89 -1.71", "Ga 3.08 2.91 3.08"]}, "Bader_charges_and_volumes_in_r²SCAN": "Pd -0.35 e and 21.3 Å³", "elastic_dipole_eV": {"r²SCAN": [2.7, 2.7, 2.7, 1.3, 1.9, 1.3], "HSE06": [2.6, 2.6, 2.6, 0.0, 1.7, 0.0], "PBEsol": [2.1, 2.1, 2.1, 1.7, 1.7, 1.7]}, "relaxation_volume_Å3": {"r²SCAN": 8.0, "HSE06": 7.8, "PBEsol": 7.1}}, "hop": {"largest_moves_between_its_ends": "Pd by (0.0, -1.9, 1.9) Å", "barrier_eV": {"r²SCAN": 0.36, "HSE06": 0.33, "PBEsol": 0.27}, "migration_dipole_eV": {"r²SCAN": [-1.2, -1.1, -1.2, 1.3, 1.9, 1.3], "HSE06": [-1.0, -1.0, -1.0, 0.0, 1.7, 0.0], "PBEsol": [-1.3, -1.3, -1.3, 1.7, 1.7, 1.7]}, "migration_volume_Å3": {"r²SCAN": -3.5, "HSE06": -3.1, "PBEsol": -4.4}, "slopes_of_the_barrier": {"meV_per_%_of_biaxial_strain": {"(0 0 1), (0 1 0), (1 0 0)": {"r²SCAN": 13, "HSE06": 12, "PBEsol": 14}}, "meV_per_%_of_strain_under_uniaxial_stress": {"[1 1 0], [0 1 1]": {"r²SCAN": -7, "HSE06": 6, "PBEsol": -11}, "[1 -1 0], [0 1 -1]": {"r²SCAN": 20, "HSE06": 6, "PBEsol": 24}, "[1 0 -1]": {"r²SCAN": 26, "HSE06": 23, "PBEsol": 24}, "[1 0 1]": {"r²SCAN": -13, "HSE06": -12, "PBEsol": -11}}}, "classical_rates_with_an_assumed_prefactor_of_1e13_per_s": {"at_400_°C": {"log10_of_hops_per_s": {"r²SCAN": 10.3, "HSE06": 10.5, "PBEsol": 11.0}, "factor_at_1_GPa_of_pressure": {"r²SCAN": 1.4, "HSE06": 1.4, "PBEsol": 1.6}, "range_of_the_methods_in_decades": 0.7}}}, "agreement_of_the_methods": "Each of the defect's volumes and slopes has 3 methods. Of the 8 that aren't close to zero, they differ on the sign of 1 (the uniaxial slope for the barrier on [1 1 0]), and their range is a median 16% of the largest size.", "series_in_r²SCAN": {"hydrostatic_pressure": {"volume_change_%": [-1.5, 0.0, 1.5], "pressure_GPa": [0.83, 0.0, -0.77], "lowest_form": {"change_in_formation_energy_meV": [59, 0, -56], "mean_distance_from_Pd_to_its_3_nearest_Ga_Å": [2.546, 2.554, 2.562]}, "saddle": {"change_in_formation_energy_meV": [41, 0, -40], "mean_distance_from_Pd_to_its_4_nearest_Sb_Å": [2.771, 2.779, 2.788]}, "barrier_eV": [0.344, 0.363, 0.379]}, "biaxial_strain_on_(0 0 1)_unless_another_is_named": {"strain_%": [-2.0, -1.0, 0.0, 1.0, 2.0], "stress_GPa": [-1.99, -0.96, 0.0, 0.89, 1.71], "volume_change_per_unit_strain": 1.15, "lowest_form": {"change_in_formation_energy_meV": [91, 45, 0, -43, -85], "mean_distance_from_Pd_to_its_3_nearest_Ga_Å": [2.542, 2.548, 2.554, 2.56, 2.566]}, "saddle": {"change_in_formation_energy_meV": [52, 28, 0, -34, -76], "mean_distance_from_Pd_to_its_4_nearest_Sb_Å": [2.765, 2.771, 2.779, 2.787, 2.797]}, "barrier_eV": [0.324, 0.347, 0.363, 0.372, 0.371]}, "uniaxial_stress_along_[1 1 0]_unless_another_is_named": {"strain_%": [-1.0, 0.0, 1.0], "stress_GPa": [-0.92, 0.0, 0.87], "volume_change_per_unit_strain": 0.56, "lowest_form": {"direction": ["[1 1 0]", null, "[1 -1 0]"], "change_in_formation_energy_meV": [18, 0, -26], "mean_distance_from_Pd_to_its_3_nearest_Ga_Å": [2.548, 2.554, 2.554]}, "saddle": {"direction": ["[1 0 -1]", null, "[1 0 1]"], "change_in_formation_energy_meV": [-6, 0, -36], "mean_distance_from_Pd_to_its_4_nearest_Sb_Å": [2.778, 2.779, 2.782]}, "barrier_eV": [0.34, 0.363, 0.353]}}, "run_times": ["r²SCAN relaxation and search for lower states of the perfect supercell, in the DFT code (256 atoms): 336 s on 32 vCPUs (Intel Xeon).", "r²SCAN relaxation and search for lower states, in the DFT code (257 atoms): 854 s on 32 vCPUs (Intel Xeon 6975P-C).", "r²SCAN relaxations and searches for lower states under strain of the perfect supercell, in the DFT code, 6 runs (256 atoms): 1,083 to 1,959 s each on 32 vCPUs (AMD EPYC 9755, Intel Xeon 6975P-C).", "r²SCAN relaxations and searches for lower states under strain, in the DFT code (257 atoms): 6,000 s on 32 vCPUs (Intel Xeon 6975P-C).", "r²SCAN saddle search and search for lower states, in the DFT code (257 atoms): 3,355 s on 32 vCPUs (Intel Xeon 6975P-C).", "r²SCAN saddle searches and searches for lower states under strain, in the DFT code (257 atoms): 14,602 s on 32 vCPUs (Intel Xeon 6975P-C).", "HSE06 relaxation and search for lower states of the perfect supercell, in the DFT code (256 atoms): 101 s on one H100.", "HSE06 relaxation and search for lower states, in the DFT code (257 atoms): 134 s on one H100.", "HSE06 saddle search and search for lower states, in the DFT code (257 atoms): 125 s on one H100.", "PBEsol relaxation and search for lower states of the perfect supercell, in the DFT code (256 atoms): 371 s on 32 vCPUs (AMD EPYC 9755).", "PBEsol relaxation and search for lower states, in the DFT code (257 atoms): 636 s on 32 vCPUs (Intel Xeon Platinum 8488C).", "PBEsol saddle search and search for lower states, in the DFT code (257 atoms): 530 s on 32 vCPUs (Intel Xeon 6975P-C)."]}